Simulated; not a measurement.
{"formula": "LiNb3O8", "space_group": "Cm", "property": "lattice thermal conductivity", "of": {"temperature_K": 600}, "method": {"name": "the phonons' Boltzmann equation with three-phonon, four-phonon and isotope scattering, and wave-like tunnelling between branches, on forces from r²SCAN", "program": "The DFT code, phono3py 4.13 and FourPhonon 1.3, with our own scripts for the force constants", "known_error": "In our tests near 300 K, some in PBEsol, crystals that were too anharmonic for this method or had imaginary modes came out at 0.3 to 4 times the measured value."}, "notes": ["The crystal is taken as perfectly ordered, and any mixing of its elements on one kind of site, as in a solid solution, would usually lower the conductivity, and greatly if their masses differ widely.", "An element's sites are numbered in the order in which the structure lists them.", "Wavevectors q are in the reciprocal axes of the conventional cell.", "The remaining notes are on the crystal's structure and ground state.", "The gap in r²SCAN is typically 20 to 30% too narrow, by our tests."], "caution": "Some of these results are doubtful; see the notes after them.", "structure": {"cell": {"a": 12.977, "b": 3.835, "c": 6.747, "beta": 107.84}, "sites": [["Li", "2a", 0, 0, 0], ["Nb", "2a", 0.0806, 0, 0.5609], ["Nb", "2a", 0.2819, 0, 0.0128], ["Nb", "2a", 0.3826, 0, 0.6104], ["O", "2a", 0.0473, 0, 0.2917], ["O", "2a", 0.1336, 0, 0.9101], ["O", "2a", 0.2365, 0, 0.6327], ["O", "2a", 0.3168, 0, 0.3038], ["O", "2a", 0.4239, 0, 0.9029], ["O", "2a", 0.5433, 0, 0.5917], ["O", "2a", 0.8038, 0, 0.9876], ["O", "2a", 0.9201, 0, 0.6017]], "relaxed_in": "r²SCAN", "starting_structure": "a calculated one from the Alexandria database"}, "values": {"conductivity_W_per_m_K": null}, "ground_state": {"method": "r²SCAN", "program": "dft", "energy_above_hull_meV_per_atom": 63, "magnetic_order": "none"}, "notes_on_the_results": {"notes": ["The conductivity isn't settled, since at 600 K the calculated widths of its phonons are on average 13.9% of their frequencies, and we trust this perturbation theory only up to 8%. Without four-phonon scattering, whose calculated rates are unsure once they are so high, the mean width would be 8.9%. The fitted force constants give no imaginary phonon.", "The solution itself came to 2.21 W/(m K), as a mean over directions. That and the figures below may be far off, and count as no values. In our tests, crystals that were too anharmonic mostly came out at 0.4 to 0.9 times their measured conductivities, but CuI at 4 times. The force constants were fitted to the forces in 142 randomly displaced supercells, with Born charges found by perturbation theory with r²SCAN.", "By direction, the solution came to 1.69 W/(m K) along a, 3.10 along b and 1.83 along c.", "The heat capacity is 2.85 MJ/(m³ K). In displacements as large as classical thermal motion's, the cubic forces are 21% of the harmonic ones. The strongest bonds set that figure, which says little of a loosely held atom. Over all the modes, most of which carry little heat, the phonons' widths are on average 13.9% of their frequencies, and would be 8.9% without four-phonon scattering. Four-phonon collisions make 21% of the scattering of those that carry the heat.", "Half of the heat is carried by phonons below 63 cm⁻¹, and nine tenths below 372, in a spectrum that reaches 1011. Half is carried by free paths of over 7.6 nm, in modes that hold 0.78% of the heat capacity. Half is carried by phonons that are faster than 3.2 km/s, and half by those that live longer than 1.9 ps. These medians follow whichever modes still carry the heat, so more scattering can raise them.", "By frequency, in steps of 100 cm⁻¹ from zero, the shares of the heat are 72, 10, 4, 4, 2 and 3%, with 5% above 600. By branch, counted from the lowest at each wavevector, the first 6 carry 28, 28, 14, 6, 2 and 1%, and the other 30 together 21%.", "These are the 8 modes with the largest shares of the heat on this mesh of 910 wavevectors, each with its number of equivalent wavevectors, its frequency, speed and lifetime, and their joint share: branch 2 at q = (0, 1/13, 0), ×2, 20 cm⁻¹, 3.3 km/s, 33 ps, 3.1%; branch 2 at q = (1/5, 0, 0), ×2, 18 cm⁻¹, 5.1 km/s, 16 ps, 2.7%; branch 1 at q = (1/5, 0, 0), ×2, 16 cm⁻¹, 3.0 km/s, 40 ps, 2.2%; branch 1 at q = (0, 1/13, 0), ×2, 17 cm⁻¹, 3.2 km/s, 22 ps, 2.1%; branch 1 at q = (1/5, 0, −1/7), ×2, 22 cm⁻¹, 2.8 km/s, 28 ps, 1.9%; branch 1 at q = (1/5, 1/13, 0), ×4, 25 cm⁻¹, 3.7 km/s, 9.6 ps, 1.9%; branch 1 at q = (0, 0, 1/7), ×2, 20 cm⁻¹, 2.5 km/s, 30 ps, 1.7%; branch 3 at q = (1/5, 1/13, 0), ×4, 62 cm⁻¹, 7.0 km/s, 2.2 ps, 1.5%. The modes nearest Γ also stand for the longer waves that the mesh misses, so their shares, and those of the lowest frequencies, depend on the mesh. The four-phonon rates are sampled at random, so the lifetime and share of a mode that is scattered mostly that way can be far off.", "It would be 17% higher without four-phonon scattering, the same with one isotope of each element, and the same by relaxation times, which treat every collision as resisting the flow. Tunnelling between modes gives 43% of it, or 0.96 W/(m K), which is left out of the shares of the heat above. Our own correction for the longest sound waves, which phono3py's mesh samples poorly, gives 7% of the conductivity. In grains of 100 nm, whose walls scatter every phonon, it is 2.02 W/(m K), or 91% as much. That includes 0.96 W/(m K) of tunnelling, which was calculated again with the walls' scattering added to the modes' widths. Of the heat in those grains, tunnelling aside, half is carried below 70 cm⁻¹ and nine tenths below 438, and the lowest three branches carry 65%. With tunnelling, the conductivity within such a grain is 1.54 W/(m K) along a, 2.86 along b and 1.67 along c. Tunnelling isn't calculated again for the mean values without four-phonon scattering and with one isotope of each element, but is held at 0.96 W/(m K).", "By the fitted force constants, the lowest optical mode at Γ is 75 cm⁻¹, moving the atoms mostly along b, with 90% of its kinetic energy on Nb (56% on Nb2 and 20% on Nb3) and 10% on O; and the lowest mode of the waves that double the cell, at q = (0, 0, 1/2), is 45 cm⁻¹, moving the atoms mostly along b, with 76% of its kinetic energy on Nb (31% on Nb3 and 30% on Nb1) and 23% on O. A mode can be low because its atoms are heavy, so these shares needn't show which atom is held most loosely.", "At 600 K its phonons are strongly damped. Heat then also shifts their frequencies, which is left out, and can change the value by a third or more.", "A separate calculation of its harmonic spectrum, by frozen waves, found no imaginary mode at its own wavevectors.", "The remaining notes are on the crystal's structure and ground state.", "The crystal lies 63 meV per atom above another structure of this formula, a measured one (COD 9015591) in space group P2_1/c."]}, "run_times": {"this_property": ["Drawing of randomly displaced supercells: 4 s on 4 vCPUs (Intel Xeon).", "r²SCAN single point, 112 runs: from 10 s (36 atoms, 8 k-points) to 25 s (48 atoms, 2×2×2 k-mesh) on 4 vCPUs (AMD EPYC), summing to 31 min.", "r²SCAN single point, 34 runs: from 7 s to 12 s (both of those: 60 atoms, 8 k-points) on 16 vCPUs (AMD EPYC), summing to 5.3 min.", "r²SCAN DFPT permittivity and Born charges with their ground state (12 atoms, 108 k-points, further k-points of its own for the field's response): 13 s on 16 vCPUs (AMD EPYC).", "phono3py and FourPhonon, phonon Boltzmann transport with three-phonon scattering and randomly sampled four-phonon processes, after a fit of force constants to given forces (12 atoms, 910 three-phonon q-points): 9.0 min on 16 vCPUs (AMD EPYC).", "Together these used 5.9 vCPU-hours."]}}